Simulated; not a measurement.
{"formula": "C4H6FeO6", "space_group": "P2_12_12_1", "property": "surface energy and band edges", "of": {"face": "(0 1 0)", "termination": "H, with HO at 0.15 Å, O at 0.41 Å, H (out of CH) at 0.65 Å, H at 0.92 Å, C at 1.23 Å, C (out of CH) at 1.31 Å and O at 2.20 Å beneath it as cut"}, "method": {"name": "r²SCAN+U+rVV10 (U = 2.5 eV on Fe) on a slab", "program": "dft"}, "notes": ["The cut isn't flat, but goes round some atoms.", "The cut breaks 2.9 Fe–O (2.11 Å) bonds per nm², besides 5.8 H···O (1.74 to 1.79 Å) hydrogen bonds, for the two new faces together.", "In the slab, the orbitals that have a U started from the crystal's own filling. The free atoms were slightly shaken. The outer ions' other fillings weren't searched, and one may lie lower.", "The slab is bare and stoichiometric. A learned potential (PET-OMat) chose its cut and starting positions, from which r²SCAN+U+rVV10 relaxed it.", "The remaining notes are on the crystal's structure and ground state.", "In our tests on oxides, the gap in r²SCAN with a U missed measured ones by 0.5 eV on average, and was about as often too wide as too narrow.", "r²SCAN+U+rVV10 can choose the wrong magnetic order, or give one to a crystal that really has none."], "caution": "Some of these results are doubtful; see the notes after them.", "values": {"surface_energy_J_per_m2": null, "ionisation_energy_eV": null, "electron_affinity_eV": null}, "structure": {"cell": {"a": 7.857, "b": 8.96, "c": 8.769}, "sites": [["Fe", "4a", 0.0988, 0.0741, 0.3878], ["H", "4a", -0.0044, 0.3394, 0.5328], ["H", "4a", 0.0304, 0.36, 0.3578], ["H", "4a", 0.0965, 0.213, 0.769], ["H", "4a", 0.1309, 0.2425, 0.9653], ["H", "4a", 0.1486, 0.4967, 0.7351], ["H", "4a", 0.2325, 0.5855, 0.9572], ["C", "4a", 0.0895, 0.4446, 0.8351], ["C", "4a", 0.1017, 0.9446, 0.693], ["C", "4a", 0.1525, 0.7228, 0.3189], ["C", "4a", 0.1585, 0.2865, 0.8515], ["O", "4a", 0.077, 0.3147, 0.451], ["O", "4a", 0.0783, 0.8466, 0.3265], ["O", "4a", 0.0783, 0.604, 0.279], ["O", "4a", 0.1241, 0.5313, 0.9666], ["O", "4a", 0.1507, 0.885, 0.8172], ["O", "4a", 0.1996, 0.0044, 0.5988]], "relaxed_in": "r²SCAN+U+rVV10 (U = 2.5 eV on Fe)", "starting_structure": "a measured one from the Crystallography Open Database", "slab": {"atoms": 136, "thickness_A": 17.9, "surface_cell": {"a": 7.86, "b": 8.77, "gamma": 90.0}}}, "ground_state": {"method": "r²SCAN+U+rVV10", "program": "dft", "energy_above_hull_meV_per_atom": 116, "magnetic_order": "antiferromagnetic", "kind_of_order_is_decided_in_this_method": false}, "notes_on_the_results": {"notes": ["Those differ slightly, which adds to the error of any difference between the runs, and can by itself fail a check.", "The slab, or the cell that it's set against, may not have kept the crystal's state of spins and orbitals. So its figures are unreliable, and none is given as a value.", "The remaining notes are on the crystal's structure and ground state.", "The magnetic order is undecided, since the lowest states are too close to rank with confidence.", "The gap depends on the order: in r²SCAN+U+rVV10 and on the same k-points, another state, with a net moment of 4.0 μB per formula unit, has a gap that is 0.10 eV narrower."], "on_the_method": {"known_error": "None applies, since it gives no value."}}, "run_times": {"this_property": ["The learned potential PET-OMat, first guess at the structure, which DFT may not use (68 atoms): 33 s on 4 vCPUs (AMD EPYC).", "The learned potential PET-OMat, screening and relaxations of candidate slabs, 6 runs: from 11 s (at most 96 atoms) to 18 min (at most 200 atoms, 6 faces) on 16 vCPUs, summing to 33 min.", "r²SCAN+U+rVV10 relaxation in a fixed cell, 6 runs (spin-polarised): from 2.0 min (68 atoms, 3×3×3 k-mesh, 7 steps) to 15 min (204 atoms, 4 k-points, cell with vacuum, 13 steps) on 16 vCPUs, summing to 38 min.", "r²SCAN+U+rVV10 single point, 7 runs (spin-polarised): from 32 s (68 atoms, 3×3×3 k-mesh) to 2.9 min (136 atoms, 9 k-points, cell with vacuum) on 16 vCPUs, summing to 12 min.", "r²SCAN+U+rVV10 relaxation in a fixed cell, with its SCF unconverged (136 atoms, 6 k-points, spin-polarised, cell with vacuum): 49 min on 16 vCPUs (Intel Xeon).", "r²SCAN+U+rVV10 relaxation in a fixed cell (136 atoms, 6 k-points, spin-polarised, cell with vacuum, 11 steps): 4.6 h on 32 vCPUs (Intel Xeon).", "r²SCAN+U+rVV10 single point with band energies, 2 runs (spin-polarised): 32 s (68 atoms, 3×3×3 k-mesh, bands at 1 k-point) and 6.7 min (204 atoms, 6 k-points, bands at 17 k-points, cell with vacuum) on 16 vCPUs (AMD EPYC).", "HSE06 single point with band energies (68 atoms, 3×3×3 k-mesh, bands at 2 k-points, spin-polarised): 6.8 min on 32 vCPUs (Intel Xeon).", "Together these used 188 vCPU-hours.", "These runs were for 3 cuts of its faces together."]}}